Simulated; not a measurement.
{"series": "CH2C(CH)CH2*, on the clean faces of conductors", "what_changes": "the face", "about": "These values are gathered from the members' own records, and the series may have further members that aren't given here. A pair of members is compared in the methods that have both. The methods disagree on it if two put it in opposite orders, each by more than any stated margin, and it's otherwise too close to tell if one is within that margin. Signs are counted likewise. A percentage is null where the mean size is within the margin. Agreement between methods doesn't show that they're right.", "quantities": [{"quantity": "the energy of 4 CH4(g) → CH2C(CH)CH2* + 5.5 H2(g), in eV", "methods_and_checks": ["Plane-wave PAW DFT. rev-vdW-DF2 made the structures and vibrations, from starts that learned potentials proposed, and r²SCAN+rVV10, optB88-vdW and RPBE are single points on those structures. optB88-vdW is close kin to rev-vdW-DF2, so their agreement shows little, and RPBE has no dispersion, so it binds large fragments too weakly. A star marks what is adsorbed. Each fragment is alone in its cell on a clean face, where a film that grows is crowded and rough. Energies are electronic, with no zero-point energy unless they say so. Against 9 binding energies of H, O and small molecules on Ru, Rh and Ir, derived from measurements, the mean absolute error was 0.33 eV (29% of the mean size) in rev-vdW-DF2, 0.49 (43%) in r²SCAN+rVV10, 0.33 (29%) in optB88-vdW and 0.29 (25%) in RPBE. In rev-vdW-DF2, all of them were too strong. RPBE's error is mostly that of NH₃ and two alkanes, which it binds too weakly or not at all. In rev-vdW-DF2, 7 differences between them of over 0.2 eV (0.61 on average) were 25% off, and 100% had the right sign. So rev-vdW-DF2 missed our pass mark (0.2 eV and 25%, with differences under 50% off and 85% right in sign). Trends between faces are barely tested. No measured case had a halogen, a precursor or a large ligand, or was on Mo or a compound."], "members": [{"member": "CsCl-type RuSi(110)", "rev-vdW-DF2": 4.25, "r²SCAN+rVV10": 4.76, "optB88-vdW": 4.3, "RPBE": 5.79}, {"member": "HfN(100)", "rev-vdW-DF2": 3.56, "r²SCAN+rVV10": 3.52, "optB88-vdW": 3.28, "RPBE": 4.81}, {"member": "IrAl(110)", "rev-vdW-DF2": 4.1, "r²SCAN+rVV10": 4.44, "optB88-vdW": 4.18, "RPBE": 5.57}, {"member": "Mo(111)", "rev-vdW-DF2": 2.8, "r²SCAN+rVV10": 3.09, "optB88-vdW": 2.84, "RPBE": 4.26}, {"member": "NiAl(100)", "rev-vdW-DF2": 2.09, "r²SCAN+rVV10": 2.42, "optB88-vdW": 1.98, "RPBE": 3.39}, {"member": "Ni₂Al₃(10-11)", "rev-vdW-DF2": 2.78, "r²SCAN+rVV10": 3.18, "optB88-vdW": 2.68, "RPBE": 4.0}, {"member": "RhAl(110)", "rev-vdW-DF2": 4.42, "r²SCAN+rVV10": 4.82, "optB88-vdW": 4.47, "RPBE": 5.9}, {"member": "Ru(0001)", "rev-vdW-DF2": 2.91, "r²SCAN+rVV10": 3.17, "optB88-vdW": 3.04, "RPBE": 4.57}, {"member": "Ru(10-11)", "rev-vdW-DF2": 2.56, "r²SCAN+rVV10": 2.8, "optB88-vdW": 2.68, "RPBE": 4.29}, {"member": "Ru(10-15)", "rev-vdW-DF2": 2.22, "r²SCAN+rVV10": 2.43, "optB88-vdW": 2.4, "RPBE": 3.91}, {"member": "RuAl(100)", "rev-vdW-DF2": 3.5, "r²SCAN+rVV10": 4.19, "optB88-vdW": 3.36, "RPBE": 4.64}, {"member": "RuAl(110)", "rev-vdW-DF2": 3.38, "r²SCAN+rVV10": 3.64, "optB88-vdW": 3.49, "RPBE": 4.87}, {"member": "tetragonal MoSi₂(112)", "rev-vdW-DF2": 3.36, "r²SCAN+rVV10": 3.74, "optB88-vdW": 3.35, "RPBE": 4.72}, {"member": "tetragonal WSi₂(112)", "rev-vdW-DF2": 3.3, "r²SCAN+rVV10": 3.64, "optB88-vdW": 3.3, "RPBE": 4.66}, {"member": "β-Mo₂N(001)", "note": "It had the program's warning on its electronic state: density in vacuum.", "rev-vdW-DF2": 2.3, "r²SCAN+rVV10": 2.62, "optB88-vdW": 2.33, "RPBE": 3.97}, {"member": "ε-TaN(10-11)", "rev-vdW-DF2": 2.54, "r²SCAN+rVV10": 2.77, "optB88-vdW": 2.47, "RPBE": 4.07}, {"member": "η₂-CuAl(001)", "rev-vdW-DF2": 3.41, "r²SCAN+rVV10": 3.88, "optB88-vdW": 3.26, "RPBE": 4.68}, {"member": "θ-CuAl₂(001)", "note": "It moves an atom of the slab by 0.87 Å, so it doesn't simply lie on the face as that was cut.", "rev-vdW-DF2": 3.32, "r²SCAN+rVV10": 3.74, "optB88-vdW": 3.15, "RPBE": 4.47}], "agreement": {"margin": 0.05, "all methods but RPBE": {"on_each_member's_sign": {"agree": 18, "disagree": 0}, "on_each_pair's_order": {"agree": 130, "disagree": 14, "too_close_to_tell": 9}}, "all methods": {"on_each_member's_sign": {"agree": 18, "disagree": 0}, "on_each_pair's_order": {"agree": 124, "disagree": 18, "too_close_to_tell": 11}}, "r²SCAN+rVV10 against rev-vdW-DF2": {"on_each_member's_sign": {"agree": 18, "disagree": 0}, "on_each_pair's_order": {"agree": 136, "disagree": 7, "too_close_to_tell": 10}, "mean_difference": 0.336, "mean_absolute_difference_as_percent_of_the_mean_size": 10.8, "mean_absolute_difference_in_changes_between_members_as_percent_of_their_mean_size": 20.3}, "optB88-vdW against rev-vdW-DF2": {"on_each_member's_sign": {"agree": 18, "disagree": 0}, "on_each_pair's_order": {"agree": 135, "disagree": 5, "too_close_to_tell": 13}, "mean_difference": -0.0133, "mean_absolute_difference_as_percent_of_the_mean_size": 3.2, "mean_absolute_difference_in_changes_between_members_as_percent_of_their_mean_size": 18.2}, "RPBE against rev-vdW-DF2": {"on_each_member's_sign": {"agree": 18, "disagree": 0}, "on_each_pair's_order": {"agree": 135, "disagree": 6, "too_close_to_tell": 12}, "mean_difference": 1.43, "mean_absolute_difference_as_percent_of_the_mean_size": 45.4, "mean_absolute_difference_in_changes_between_members_as_percent_of_their_mean_size": 27.5}}}]}